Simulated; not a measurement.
{"formula": "CaCo2(P2O7)2", "space_group": "P1", "property": "relaxed structure and formation energy", "method": {"name": "r²SCAN+U (U = 2.3 eV on Co)", "program": "dft", "known_error": "On oxides and halides with a U in our tests, it missed measured formation enthalpies by 0.03 eV per atom and volumes by 1% on average. Its competing phases and elements may have used any of our builds. Put on one zero, their energies agreed within 0.13 meV per atom in nine of ten, but about one magnetic run in fifty ended in another state."}, "notes": ["A learned potential took the relaxation's first steps, and DFT finished it. No distortion of lower symmetry was looked for, except any that an order of spins or orbitals brings, so the crystal may be unstable against one.", "The hull is built from a list of measured and predicted phases of these elements, in the same method. Most of those were relaxed by a learned potential and then loosely by DFT, which in a few left the potential's cell as it was.", "The energies of the metals with a U, and of O₂, F₂ and Cl₂, each have a shift that is fitted to measured formation enthalpies.", "A label such as Co1 counts that element's sites, in the structure's order.", "The formation energy is relative to fcc Ca, Co's fitted energy, black P (measured enthalpies usually start from red P or else from white P, which lies higher) and O₂'s fitted energy.", "Its gap is called direct or indirect in the zone of the magnetic cell, which is twice as large as the crystal's primitive cell and folds its bands.", "In our tests on oxides, the gap in r²SCAN with a U missed measured ones by 0.5 eV on average, and was about as often too wide as too narrow.", "r²SCAN+U can choose the wrong magnetic order, or give one to a crystal that really has none."], "caution": "Some of these results are doubtful; see the notes after them.", "structure": {"cell": {"a": 6.343, "b": 6.25, "c": 6.965, "alpha": 65.37, "beta": 86.14, "gamma": 81.7}, "sites": [["Ca", "1a", -0.0024, 0.0051, -0.005], ["Co", "1a", 0.1528, 0.2802, 0.3055], ["Co", "1a", 0.4518, 0.4329, 0.876], ["P", "1a", 0.2063, 0.6966, 0.4379], ["P", "1a", 0.4184, 0.0103, 0.7303], ["P", "1a", 0.6737, 0.1429, 0.3217], ["P", "1a", 0.9377, 0.563, 0.837], ["O", "1a", 0.0106, 0.6703, 0.597], ["O", "1a", 0.1343, 0.3934, 0.9643], ["O", "1a", 0.1513, 0.597, 0.2827], ["O", "1a", 0.2066, 0.1391, 0.6197], ["O", "1a", 0.201, 0.9625, 0.3012], ["O", "1a", 0.3975, 0.7501, 0.8667], ["O", "1a", 0.406, 0.5758, 0.5629], ["O", "1a", 0.4729, 0.3049, 0.2033], ["O", "1a", 0.4756, 0.1245, 0.8719], ["O", "1a", 0.5978, 0.02, 0.5626], ["O", "1a", 0.7491, 0.9543, 0.2473], ["O", "1a", 0.773, 0.4013, 0.8526], ["O", "1a", 0.8493, 0.2846, 0.3255], ["O", "1a", 0.866, 0.7602, 0.8999]], "relaxed_in": "r²SCAN+U (U = 2.3 eV on Co)", "before_relaxation": {"source": "a calculated one from the Alexandria database", "space_group": "P1", "cell": {"a": 6.267, "b": 6.297, "c": 7.032, "alpha": 65.23, "beta": 86.98, "gamma": 82.56}, "sites": [["Ca", "1a", 0, 0, 0], ["Co", "1a", 0.1573, 0.2796, 0.3104], ["Co", "1a", 0.4459, 0.433, 0.8753], ["P", "1a", 0.2085, 0.6937, 0.4444], ["P", "1a", 0.4187, 0.0121, 0.7324], ["P", "1a", 0.6726, 0.1448, 0.3166], ["P", "1a", 0.9351, 0.5628, 0.8331], ["O", "1a", 0.0025, 0.6628, 0.5926], ["O", "1a", 0.139, 0.3909, 0.9545], ["O", "1a", 0.1623, 0.5974, 0.284], ["O", "1a", 0.2028, 0.1439, 0.62], ["O", "1a", 0.2065, 0.9591, 0.3107], ["O", "1a", 0.3972, 0.7516, 0.8663], ["O", "1a", 0.4095, 0.5682, 0.5778], ["O", "1a", 0.4713, 0.3094, 0.1905], ["O", "1a", 0.4773, 0.1181, 0.8816], ["O", "1a", 0.5965, 0.0367, 0.5569], ["O", "1a", 0.7463, 0.9506, 0.2509], ["O", "1a", 0.7633, 0.399, 0.8549], ["O", "1a", 0.853, 0.291, 0.3135], ["O", "1a", 0.8708, 0.7606, 0.8943]]}}, "values": {"formation_energy_eV_per_atom": -2.281, "energy_above_hull_meV_per_atom": 49, "band_gap_eV": 1.23, "gap_is_direct": true, "least_direct_gap_eV": 1.23, "density_g_per_cm3": 3.38, "volume_Å3_per_atom": 11.82, "magnetic_order": "antiferromagnetic", "kind_of_order_is_decided_in_this_method": false, "net_moment_μB_per_formula_unit": 0.0, "dimensions_of_bonding": 3, "is_polar": true, "nearest_neighbours_Å": {"P–O": 1.48, "Co–O": 1.92, "Ca–O": 2.18}, "neighbours": {"Ca": "7 O at 2.18 to 2.71 Å [1 more O at 3.08 Å]", "Co1 and Co2": "6 O at 1.92 to 2.19 Å [CoO₆ octahedron, uneven bonds, angles 76 to 99°]", "P1, P2, P3 and P4": "4 O at 1.48 to 1.60 Å", "O1 and O10": "2 P at 1.56 to 1.60 Å (145 to 147° apart)", "O2": "1 P at 1.56 Å, 2 Co at 2.08 and 2.19 Å and 1 Ca at 2.61 Å", "O3, O4, O5 and O12": "1 P at 1.52 to 1.54 Å, 1 Co at 1.92 to 2.02 Å (P–O–Co 126 to 144°) and 1 Ca at 2.47 to 2.71 Å", "O6, O7, O9 and O13": "1 P at 1.50 to 1.53 Å and 1 Co at 1.92 to 2.01 Å (P–O–Co 130 to 144°)", "O8": "1 P at 1.55 Å and 2 Co at 2.08 and 2.11 Å", "O11 and O14": "1 P at 1.48 Å and 1 Ca at 2.18 to 2.23 Å"}, "shortest_distances_of_other_pairs_Å": {"Co–Co": 3.29, "Ca–Co": 3.53}, "lowest_mixture_of_other_formulas": [{"formula": "CaCoP2O7", "space_group": "P2_1/c", "share_of_atoms": 0.524, "formation_energy_eV_per_atom": -2.624, "structure_is_by_analogy": true}, {"formula": "CoP2O6", "space_group": "C2/c", "share_of_atoms": 0.429, "formation_energy_eV_per_atom": -2.231, "structure_is_from": "the Materials Project"}, {"formula": "O2", "share_of_atoms": 0.048}], "energy_above_that_mixture_meV_per_atom": 49}, "notes_on_the_results": {"notes": ["Through its 7 O, Ca shares edges with 1 Co and 2 P, and corners with 4 Co and 3 P. Through its 6 O, Co1 shares edges with 1 Ca and 1 Co, and corners with 2 Ca and 6 P. Through its 6 O, Co2 shares an edge with 1 Co, and corners with 2 Ca and 6 P. Through its 4 O, P1 shares an edge with 1 Ca, and corners with 3 Co and 1 P (P–O–P 145°). Through their 4 O, P2 and P3 each share corners with 1 Ca, 3 Co and 1 P (P–O–P 147°). Through its 4 O, P4 shares an edge with 1 Ca, and corners with 1 Ca, 3 Co and 1 P (P–O–P 145°).", "No other structure of this formula was found to lie lower.", "Occupations of the d shells' natural orbitals, out of 1 for each spin, with U = 2.3 eV on Co: Co1, majority 1.00 × 3, 0.99 × 2 and minority 1.00, 0.32, 0.28, 0.14, 0.10; Co2, majority 1.00 × 3, 0.99 × 2 and minority 1.00, 0.34, 0.19, 0.16, 0.12.", "The electrons with a U may settle in several states, and this is the lowest that a search found in this cell."]}, "run_times": {"relaxation_and_ground_state": ["The learned potential PET-OMat, first guess at the structure, which DFT may not use (21 atoms): 12 s on 4 vCPUs (AMD EPYC).", "r²SCAN+U single point, 32 runs: from 13 s (21 atoms, 48 k-points, spin-polarised, light settings) to 83 s (42 atoms, 90 k-points, spin-polarised) on 16 vCPUs (AMD EPYC), summing to 14 min.", "r²SCAN+U single point (21 atoms, 48 k-points, light settings): 18 s on 4 vCPUs (AMD EPYC).", "r²SCAN+U search for the lowest filling of the orbitals (21 atoms, 12 k-points, spin-polarised, light settings): 3.3 min on 4 vCPUs (AMD EPYC).", "r²SCAN+U search for the lowest filling of the orbitals (42 atoms, 8 k-points, spin-polarised, light settings): 28 s on 16 vCPUs (AMD EPYC).", "r²SCAN+U relaxation, 2 runs (21 atoms, 48 k-points, 8 steps): 23 s and 57 s (spin-polarised) on 16 vCPUs (AMD EPYC).", "r²SCAN+U single point with band energies, 3 runs (42 atoms, 90 k-points, spin-polarised): from 1.8 min (bands at 30 k-points) to 3.2 min (bands at 107 k-points) on 16 vCPUs (AMD EPYC), summing to 6.8 min.", "Together these used 6.2 vCPU-hours."]}}